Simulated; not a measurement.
{"formula": "SbP5O15", "space_group": "P2_1/m", "property": "Bader charges", "method": {"name": "r²SCAN+rVV10, with Bader's analysis of the density", "program": "our DFT code", "known_error": "In our tests on over 100 crystals, our DFT code's and VASP's mean charges of an element differed by 0.01 e in the median, and by about 0.3 e at most, in perchlorates, where our DFT code's match a calculation with all the electrons."}, "notes": ["Sites are numbered by element in the order of the structure's list, and are given only where an element's atoms differ by 0.05 e or more.", "A Bader charge is not an oxidation state: in a salt it's usually smaller, and in an alloy it also counts how the atoms share the space.", "Our own script averages the atoms' charges, and gives any maximum of the density on a bond between two like atoms of a non-metal or metalloid to those atoms.", "The values leave out spin–orbit coupling.", "The remaining notes are on the crystal's structure and ground state.", "The gap in r²SCAN+rVV10 is typically 20 to 30% too narrow, by our tests."], "caution": "The crystal's structure or ground state is in some doubt; see the notes after the results.", "structure": {"cell": {"a": 5.253, "b": 13.673, "c": 7.707, "beta": 102.21}, "sites": [["Sb", "2a", 0, 0, 0], ["P", "2e", -0.1876, 0.25, 0.5719], ["P", "4f", 0.1755, 0.582, 0.6611], ["P", "4f", 0.4906, 0.6416, 1.0107], ["O", "2e", -0.0494, 0.25, 0.7579], ["O", "2e", 0.4975, 0.25, 0.9217], ["O", "2e", 0.5297, 0.25, 0.5059], ["O", "4f", -0.0407, 0.5634, 0.7729], ["O", "4f", -0.0543, 0.1614, 0.4703], ["O", "4f", 0.2368, 0.101, -0.0608], ["O", "4f", 0.2974, 0.4962, 0.6049], ["O", "4f", 0.3038, 0.5848, 0.0991], ["O", "4f", 0.3925, 0.6461, 0.8085]], "relaxed_in": "r²SCAN+rVV10", "starting_structure": "a calculated one from the Materials Project"}, "values": {"mean_charges_e": {"Sb": 3.27, "P": 3.86, "O": -1.51}, "charges_of_unlike_sites_e": {"P1": 3.79, "P2": 3.83, "P3": 3.93, "O1": -1.52, "O2": -1.58, "O3": -1.51, "O4": -1.41, "O5": -1.58, "O6": -1.47, "O7": -1.48, "O8": -1.46, "O9": -1.59}, "mean_basin_volumes_Å3": {"Sb": 8.5, "P": 3.0, "O": 16.0}}, "ground_state": {"method": "r²SCAN+rVV10", "program": "our DFT code", "energy_above_hull_meV_per_atom": 96, "magnetic_order": "none"}, "notes_on_the_results": {"notes": ["The basins leave out 2% of the cell, where the density is under 0.001 electrons per bohr³.", "The remaining notes are on the crystal's structure and ground state.", "The crystal's relaxation moved far from the starting structure."]}, "run_times": {"this_property": ["Our DFT code, r²SCAN+rVV10 single point with Bader charges (42 atoms, 80 k-points): 42 s on 16 vCPUs (AMD EPYC)."]}}